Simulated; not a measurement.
{"formula": "Mg2HgTe3", "space_group": "Cc", "property": "point defect", "of": {"defect": "Al on Mg's site", "site": ["Mg", "4a", 0, 0.0827, 0]}, "method": {"name": "HSE06 supercell at one k-point, with the atoms held where r²SCAN+rVV10 left them after a search in PBEsol, and corrected for its size", "program": "VASP 6.6.1, with our DFT code for the band gap and the permittivities, and pydefect 0.10.1 for the correction", "known_error": "Twenty donors' levels were 0.13 eV from measured ones on average, but the eight deeper than 0.1 eV were 0.3 off and the worst 1.2."}, "notes": ["Charges from +1 to −1 were calculated, in a supercell of 48 atoms whose images lie 12.1 Å apart. There, at one mean-value k-point, away from Γ, VASP relaxed twelve defect structures with PBEsol, and then, with r²SCAN+rVV10, the best at each charge that the defect held. A relaxation stops, often at its first step in the second functional, once it is predicted to gain under 4 meV more in the first or 8 meV in the second, and that gain is counted. One that runs out of steps may have up to 50 meV left. The size correction (after Kumagai and Oba) uses a static permittivity of 10.3 to 11.1 by axis. Of two sites it is on the one that is lowest at a charge of +1, by 0.01 eV in PBEsol. Its other charges were started only there, and on another site its levels may differ.", "Only the nearest neighbours are listed, so longer bonds may be left out.", "The remaining notes are on the crystal's structure and ground state.", "The gap in r²SCAN+rVV10 is typically 20 to 30% too narrow, by our tests.", "With spin–orbit coupling a gap in r²SCAN+rVV10 is usually too narrow, so it needn't be nearer the real one than the gap without."], "caution": "Some of these results are doubtful; see the notes after them.", "values": {"host_band_gap_eV": 2.08, "stable_charges": [1, -1], "further_charges_may_be_stable": true, "transition_levels": [{"charges": "+1/-1", "above_valence_band_eV": 2.02, "below_conduction_band_eV": 0.06}]}, "structure": {"cell": {"a": 7.917, "b": 13.709, "c": 7.936, "beta": 109.59}, "sites": [["Mg", "4a", 0, 0.0827, 0], ["Mg", "4a", 0.0044, 0.2496, 0.5006], ["Hg", "4a", 0.0025, 0.4159, 0.9991], ["Te", "4a", 0.3739, 0.0854, 0.1207], ["Te", "4a", 0.3771, 0.253, 0.6286], ["Te", "4a", 0.3832, 0.4161, 0.128]], "relaxed_in": "r²SCAN+rVV10", "starting_structure": "a calculated one from the Alexandria database"}, "ground_state": {"method": "r²SCAN+rVV10", "program": "our DFT code", "energy_above_hull_meV_per_atom": 12, "magnetic_order": "none"}, "notes_on_the_results": {"notes": ["VASP then ran HSE06 on three of the defect's structures and on the perfect cell, with the atoms held. Those are the states that were stable in r²SCAN or might become so, and the hybrid hasn't tested any other charge. The valence-band top is the perfect cell's highest level, moved by r²SCAN's step from its k-point to the true top, and the gap of 2.1 eV is HSE06's by our DFT code. These values leave out spin–orbit coupling, which narrows the ground state's gap by 0.24 eV.", "As the Fermi level rises through the gap, the defect's charge goes from +1 to −1. (+1/−1) lies 2.02 eV above the valence-band top and 0.06 eV below the conduction-band bottom. It takes more than one electron at once, but there the charge 0 lies 0.03 eV higher by a hydrogen-like estimate, so near that a negative U isn't shown.", "Counting from the valence-band top, the study from r²SCAN+rVV10's energies, in the same gap, has (+1/−1) at 1.88 eV.", "At a charge of +1, it has 4 Te at 2.65 Å, where Mg had 4 Te at 2.78 Å. At a charge of −1, it has 4 Te at 2.58 to 2.67 Å, where Mg had 4 Te at 2.78 Å, and one Hg atom has moved 2.2 Å off its site.", "At a charge of −1 the extra electrons spread widely from each of the search's usual starting structures that settled in PBEsol, whose conduction band lies too low. So four distorted starting structures were relaxed again at a k-point where that band lies 0.17 eV higher. The lowest structure that kept those electrons localised was relaxed in r²SCAN+rVV10 at the usual k-point, and kept them there too.", "The level (+1/−1) lies so near the conduction-band bottom that the charge −1 may not be stable."]}, "run_times": {"this_property": ["Our DFT code, r²SCAN single point, 2 runs (12 atoms): 13 s (3×3×3 k-mesh) and 30 s (96 k-points) on 4 vCPUs (AMD EPYC).", "Our DFT code, r²SCAN single point with band energies (12 atoms, 3×3×3 k-mesh, bands at 80 k-points): 18 s on 16 vCPUs (AMD EPYC).", "Our DFT code, r²SCAN single point with band energies, 4 runs (12 atoms): from 15 s (3×3×3 k-mesh, bands at 8 k-points) to 34 s (60 k-points, bands at 4 k-points) on 4 vCPUs (AMD EPYC), summing to 85 s.", "Our DFT code, HSE06 single point with band energies (12 atoms, 3×3×3 k-mesh, bands at 3 k-points): 2.5 min on 16 vCPUs (AMD EPYC).", "Our DFT code, r²SCAN DFPT Γ-point phonons, permittivity and Born charges with their ground state (12 atoms, 36 k-points, 6×6×6 k-mesh for the density and further k-points of its own for the field's response): 3.6 min on 16 vCPUs (AMD EPYC).", "pydefect, finite-size charge corrections, 18 runs: 2 to 3 s each on 4 vCPUs (AMD EPYC), summing to 52 s.", "Its runs, timed or not, include those on the perfect crystal, and the semilocal search for the defect's structures."]}}